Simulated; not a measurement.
{"formula": "Cr2Pt6B", "space_group": "Fm-3m", "property": "magnetic ground state among collinear orders", "method": {"name": "r²SCAN", "program": "dft", "known_error": "On metals of V to Ni other than oxides and halides in our tests, it told rightly whether a magnet has a net moment or is an antiferromagnet in 82 of 96, made strong magnets' net moments 14% too large on average, and gave moments to 13 of 22 that have no magnetic order. Its competing phases and elements may have used any of our builds. Put on one zero, their energies agreed within 0.13 meV per atom in nine of ten, but about one magnetic run in fifty ended in another state."}, "notes": ["The moments are spins alone, and a site's is that within a sphere whose radius is about 0.4 of its atom's shortest bond.", "The values with spin–orbit coupling rest on a further run, with no atom moved and the spins started along c. All the others leave it out.", "The polarisation is averaged over about 0.1 eV.", "Moments that are too large can reverse the polarisation's sign, as they do in iron.", "r²SCAN puts the magnetic metals Cr, Fe and Co too low in energy beside many of their compounds, so one that has been made can seem unstable, most of all where that element is among its competing phases.", "In our tests r²SCAN made most magnetic metals' net moments too large, a few by over half. A weak moment can be several times too large, and even a large one may not be real."], "caution": "Some of these results are doubtful; see the notes after them.", "values": {"magnetic_order": "ferromagnetic", "kind_of_order_is_decided_in_this_method": true, "net_moment_μB_per_formula_unit": 7.46, "magnetisation_T": 0.67, "site_moments_μB": {"Cr": 3.52, "Pt": 0.04}, "spin_polarisation_at_fermi_level_percent": 61, "with_spin_orbit": {"sizes_of_spin_moments_μB": {"Cr": 3.53}, "net_spin_moment_μB_per_formula_unit": 7.62}, "without_it_on_the_same_k_points": {"sizes_of_spin_moments_μB": {"Cr": 3.53}, "net_spin_moment_μB_per_formula_unit": 7.66}, "list_of_orders": [{"order": "parallel spins", "energy_meV_per_magnetic_atom": 0}, {"order": "spins opposed in all of the Cr–Cr pairs at 4.02 Å", "energy_meV_per_magnetic_atom": 71}, {"order": "spins opposed in 1/6 of the Cr–Cr pairs at 4.02 Å", "energy_meV_per_magnetic_atom": 75}, {"order": "spins opposed in half of the Cr–Cr pairs at 4.02 Å", "energy_meV_per_magnetic_atom": 124}]}, "structure": {"cell": {"a": 8.049}, "sites": [["Cr", "8c", 0.25, 0.25, 0.25], ["Pt", "24e", 0.2574, 0, 0], ["B", "4a", 0, 0, 0]], "relaxed_in": "r²SCAN", "starting_structure": "a calculated one from the Alexandria database"}, "ground_state": {"method": "r²SCAN", "program": "dft", "energy_above_hull_meV_per_atom": 33}, "notes_on_the_results": {"notes": ["By their coarse meshes of k-points, the list's energies can be several meV off.", "This is the lowest state found from seven collinear starts. The list's distances and energies, per Cr, are from rougher runs with fewer k-points, on the structure relaxed from parallel spins. With the two compared states relaxed and with the full k-points, the best other state lies 41 meV per Cr higher. The list leaves out further states, from +140 up."]}}